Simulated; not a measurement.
{"formula": "Ni3SiP", "space_group": "Pmc2_1", "property": "orbital make-up of the electronic states", "method": {"name": "r²SCAN, with Löwdin's projections of the states", "program": "our DFT code", "known_error": "In our tests on 61 crystals, our DFT code and VASP agreed within 0.05 eV on a centre and 1 point on a share nine times in ten, but another choice of orbitals often changes a share by 10 to 60% of itself, and typically moves a centre by 0.1 eV, or by 0.3 for an early metal's d and 0.7 for a metal's p."}, "notes": ["Our DFT code projects the states on free atoms' orbitals, made orthogonal by Löwdin's method, and our own script averages over energy, so counts and shares are approximate.", "A shell's centre is the mean energy of the middle 80% of its filled states, over all its element's atoms, and its marks are the means around their 10% and 90% points. Its count includes its share of the bonds, so a formally empty shell has one too.", "Energies are from the Fermi level, and states are counted down to −12 eV, or −17 for Si 3p and P 3p. A shell may have gaps between its marks, so its centre is a mean and needn't be a level. Weight in a distant band can pull a mark far out, and the centre too.", "Densities of states are of both spins, and are converged to about 5%, except beside narrow peaks and in dips. Those at the Fermi level are averaged over about 0.1 eV, so beside a steep edge they take in its tail.", "The rest of the states lies in shells that aren't named, such as most elements' outer s, or in no orbital, as between the atoms. Most metals' empty p shells aren't projected on, so their neighbours' counts and shares take in part of that weight."], "structure": {"cell": {"a": 3.673, "b": 6.583, "c": 5.187}, "sites": [["Ni", "2a", 0, 0.0728, 0], ["Ni", "2a", 0, 0.3077, 0.391], ["Ni", "2b", 0.5, 0.2021, 0.6994], ["Si", "2b", 0.5, 0.1399, 0.2584], ["P", "2a", 0, 0.3719, 0.7981]], "relaxed_in": "r²SCAN", "starting_structure": "a calculated one from the Alexandria database"}, "values": {"filled_shells": {"Ni 3d": {"electrons_per_atom": 8.9, "centre_eV": -2.67, "lower_mark_eV": -4.7, "upper_mark_eV": -1.2}, "Si 3p": {"electrons_per_atom": 3.0, "centre_eV": -4.63, "lower_mark_eV": -7.5, "upper_mark_eV": -1.4}, "P 3p": {"electrons_per_atom": 3.6, "centre_eV": -4.6, "lower_mark_eV": -6.8, "upper_mark_eV": -1.3}}, "states_at_the_fermi_level_per_eV_per_atom": 0.39, "mean_states_per_eV_per_atom_in_ranges_from_the_fermi_level": {"−1.5 to 0 eV": 0.63, "−0.3 to 0 eV": 0.43, "0 to 0.3 eV": 0.36, "0 to 1.5 eV": 0.42}, "shares_at_the_fermi_level_percent": {"Ni 3d": 58, "P 3p": 18, "Si 3p": 12, "the rest": 13}, "states_at_the_fermi_level_per_eV_per_atom_of_its_element": {"Ni 3d": 0.37, "Si 3p": 0.22, "P 3p": 0.35}}, "ground_state": {"method": "r²SCAN", "program": "our DFT code", "energy_above_hull_meV_per_atom": 90, "magnetic_order": "none"}, "notes_on_the_results": {"notes": ["Within 1.5 eV of the Fermi level the density of states, per eV and atom and averaged over about 0.1 eV, is highest (1.55) at the lower end of that range. Within 1.5 eV of the Fermi level it is lowest (0.35) at +0.20 eV."]}, "run_times": {"this_property": ["Our DFT code, r²SCAN single point with density of states (10 atoms, 420 k-points, 2,340-point k-mesh for the density of states): 33 s on 16 vCPUs (AMD EPYC)."]}}